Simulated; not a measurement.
{"subject": "A step of wet etching: the Ga–As bond of Ga(OH)₂(H₂O)–AsH₂, attacked in water by Br₂, as an oxidant, with 3 further water molecules", "context": "The cluster is a free molecule that stands for one site of GaAs, with no lattice to hold it. A metal starts with at most four neighbours here, fewer than it has in many solids, and so may react far more easily than its film. Its levels include its uptake of water, which is taken to be fast, so they aren't like for like with a nonmetal's. It can take up only the case's own few waters, which it shares with any second metal, so it may still have too few. The etchant is met in bromine water, and HBr with an oxidant. Clusters and etchants are crossed systematically, so this needn't be a workable etch, and one step's rate isn't a film's etch rate.", "cluster_smiles": "[OH][Ga:1]([OH])(<-[OH2])[AsH2:2]", "etchant_smiles": "[Br:3][Br:4]", "numbered_atoms": "1 is the centre, 2 leaves it, and 3 or an atom like it attacks, and parts from 4. Protons on N, O, S and halogens are free to move, so the names are of the starting forms.", "total_charge": 0, "method": {"search": "A learned potential (OrbMol-v2), with a correction for the solvent that we fitted to DFT, searched at random for the complexes, intermediates and saddles, with protons passing directly or by way of the other molecules. It kept only paths on which the named etchant breaks the named bond, though a water may bind the centre too, and which leave the cluster's other bonds whole. So an attack by another of the molecules, on another bond or on a capping group may be faster. Most of that search ran on a quicker network that we taught to copy the potential, which then refined the lowest. A second search tried more of the waters on each metal, and other ways of sharing them and their protons, at the minima and saddles of the likelier paths, and a third did so again at those that then seemed to decide the barrier. DFT converged those that seemed clearly lower, and ωB97M-V chose among them. B3LYP-D4 binds each of a metal's ligands about 10 kJ/mol more weakly than ωB97M-V. That, and its liking for H₃O⁺, were then allowed for in choosing those forms, the paths and the side wells. All structures are closed shells, so no path by way of radicals, or of the solid's own electrons and holes, was searched.", "structures_and_vibrations": "B3LYP-D4 in PySCF, in a C-PCM continuum of water with SMD's radii (but at least 2 Å for metals), then converged the lowest candidates, followed each saddle downhill to both its ends by relaxations in short steps, and gave the vibrations, by differences of its forces. Its basis is def2-SVP on H to F, and def2-TZVP on heavier atoms without the main groups' f functions, with diffuse functions on N, chalcogens and halogens. Every structure, vibration and energy here is from DFT or beyond. ", "energies": "Final energies are single points by PySCF, in the def2-TZVPD basis with density fitting, in SMD's continuum of water at 25 °C, with SMD18's radii for Br and I and at least 2 Å for each metal. Elements past Kr have def2's scalar-relativistic core potentials, and there is no other relativity, no spin–orbit coupling and no counterpoise correction. The second continuum is C-PCM, with 1.2 times the van der Waals radii (1.32 Å for H, and at least 2.4 Å for metals) and no surface tensions. The values in a vacuum are on the same structures. There most ions with two or more negative charges don't bind their last electrons, which only the basis holds in. CCSD(T) is a composite estimate of its basis limit in a vacuum, with ωB97M-V's solvation energy added: Hartree–Fock in quadruple zeta, MP2's correlation extrapolated from triple and quadruple zeta (both by PySCF), and Psi4's DLPNO-CCSD(T) less its local MP2 in triple zeta, with its normal cut-offs, but for a tight one on pairs and looser ones on triples. The bases are jun-cc-pV(n+d)Z for H, B to F and Al to Cl, cc-pwCVnZ for the d block, and aug-cc-pwCVnZ less its highest diffuse shell for the heavier p block, with core potentials from Cu on. The d block's outer cores and the heavier p block's d shells are correlated, and other cores are frozen. On 14 small reactions of ours, the local approximation was 0.014 eV (0.6% of their mean size) from canonical CCSD(T) on average, and at most 0.04 eV (3%), and bound every complex a little too weakly.", "charges_and_bond_orders": "Charges, Wiberg's bond orders (both in intrinsic atomic orbitals) and frontier levels are ωB97M-V's in SMD. Atoms are numbered by their lines in that point's own structure, and angles are in degrees.", "free_energies": "A free energy adds to each method's energy the zero-point and thermal terms of a rigid rotor and harmonic oscillator, with Grimme's free-rotor entropy for soft modes, at 1 mol/L. Each state is the lowest arrangement that was found for it, with no symmetry number or entropy of conformers, so values are for one bond. Changes of conformer and of hydrogen bonds, the moves of protons away from an intermediate's centre or within the reactants' and products' complexes, and a metal's uptake of water are all taken to be fast.", "barriers_and_rates": "The barrier is the largest rise in free energy along the path, from the separate reactants, their complex, or any intermediate that is reached before that rise's top. B3LYP-D4, with estimated thermal terms, judges which minima off the path are so reached. But where such a minimum seemed deep enough to raise the barrier, and its way in lay within about 30 kJ/mol of that top, ωB97M-V at 25 °C settles it for all methods. Every method's barrier is along the path that is lowest by ωB97M-V, which needn't be its own lowest. Rates are Eyring's, with no tunnelling or recrossing. The continuum is that of pure water at 25 °C at every temperature, which is a rough stand-in for a hot or concentrated bath, and its own entropy is counted in the energy. Bringing molecules together costs a gas's entropy here, so a barrier from the separate reactants probably grows too fast with temperature, by roughly 15 kJ/mol in 100 K, and these rates give no reliable activation energy."}, "known_errors": "These calculations missed their check against measurements, in every method. On 31 measured rates of molecules in water, ωB97M-V's barriers are 13 kJ/mol (17%) off on average, which is over a hundredfold in rate. It orders 49 of 53 clearly different pairs of molecules' rates rightly, but its differences are about as far off as the measured ones are large. Against 19 etch rates of Si, Ge and their compounds, each taken as one site's barrier, it's 27 kJ/mol (30%) off, and orders only 16 of 21 clear pairs rightly, so it doesn't predict selectivities. Its 22 activation energies are 30 kJ/mol (51%) too low on average. No molecule tested an oxidation, fluoride's attack on Si, or any bond of Si or Ge but Si–O, and nothing tested HfO₂, ZrO₂, a low-k film or any III–V compound but AlN. For metals, ωB97M-V's barriers are 15 kJ/mol (29%) too low on average for eight exchanges on dissolved Al and Ga. Against nine etch rates of metals' oxides they are 44 (54%) too low, and order only 8 of 14 clear pairs rightly. The products' complex is the lowest oxidised form that was found, which may lie further steps beyond the last saddle. In our own tests, three new searches in place of the one, with an earlier and less thorough way of following them up, moved 102 barriers by 4 kJ/mol (6%) on average, 13 of them by over 10, and by at most 26. Converging and vibrating the structures again in a triple-zeta basis on every atom moved 21 smaller cases' barriers by 1.2 kJ/mol (1.4%) on average, and by at most 4. The forces leave out the grid's response. Adding it, on a finer grid, moved 34 structures' free energies by 0.3 kJ/mol on average (0.4% of a typical barrier), and by at most 3.", "separate_reactants": {"about": "The zero of every level is the cluster alone at 1 mol/L, and the etchant together with its waters at 1 mol/L, each in the continuum. Its metal has taken up no more water there, so the other levels include any that it then binds.", "cluster": {"centre": "Ga2", "centre's_charge": 1.08, "centre's_neighbours": [{"atoms": "Ga2–As5", "group": "AsH₂, which leaves", "length_ang": 2.428, "bond_order": 0.95, "charge": -0.14}, {"atoms": "Ga2–O1", "group": "OH", "length_ang": 1.856, "bond_order": 0.68, "charge": -0.94, "hydrogen_bonds_accepted": 0, "angle_from_the_leaving_atom": 122}, {"atoms": "Ga2–O3", "group": "OH₂", "length_ang": 2.097, "bond_order": 0.33, "charge": -0.68, "hydrogen_bonds_accepted": 0, "angle_from_the_leaving_atom": 106}, {"atoms": "Ga2–O4", "group": "OH", "length_ang": 1.854, "bond_order": 0.68, "charge": -0.94, "hydrogen_bonds_accepted": 0, "angle_from_the_leaving_atom": 123}], "highest_filled_eV": -8.891, "lowest_empty_eV": 0.555}, "etchant_with_its_waters": {"molecules": "Br₂ + 3 H₂O", "highest_filled_eV": -10.141}}, "mechanism": "oxidation in several steps", "lowest_path_found": [{"point": "the reactants' complex", "molecules": "AsGaH₆O₃ + Br₂ + 3 H₂O", "free_energy_at_25_C_kJ_per_mol": {"ωB97M-V": 11.3, "PBE0-D3(BJ)": 0.3, "r²SCAN-D4": -1.4, "LC-ωPBE-D3(BJ)": 8.4, "ωB97M-V in C-PCM": -0.1}, "energy_without_thermal_terms_by_ωB97M-V_kJ_per_mol": -63.4, "centre": "Ga2", "centre's_charge": 1.06, "centre's_neighbours": [{"atoms": "Ga2–As5", "group": "AsH₂, which leaves", "length_ang": 2.426, "bond_order": 0.97, "charge": -0.12}, {"atoms": "Ga2–O1", "group": "OH", "length_ang": 1.866, "bond_order": 0.65, "charge": -0.88, "hydrogen_bonds_accepted": 1, "angle_from_the_leaving_atom": 121}, {"atoms": "Ga2–O3", "group": "OH", "length_ang": 1.868, "bond_order": 0.64, "charge": -0.88, "hydrogen_bonds_accepted": 1, "angle_from_the_leaving_atom": 121}, {"atoms": "Ga2–O4", "group": "OH₂", "length_ang": 2.04, "bond_order": 0.37, "charge": -0.7, "hydrogen_bonds_accepted": 0, "angle_from_the_leaving_atom": 109}]}, {"point": "held point 1", "what": "No lower saddle was found for this part, in which As5–Br7 forms and Br6–Br7 breaks. In its place this is the structure relaxed with As5–Br7 held apart, from which DFT falls to the bonded side when it's let go.", "force_left_on_that_bond_eV_per_ang": 0.14, "free_energy_at_25_C_kJ_per_mol": {"ωB97M-V": 12.9, "PBE0-D3(BJ)": 3.3, "r²SCAN-D4": 3.4, "LC-ωPBE-D3(BJ)": 10.6, "ωB97M-V in C-PCM": 3.9}, "energy_without_thermal_terms_by_ωB97M-V_kJ_per_mol": -59.2, "centre": "Ga2", "centre's_charge": 1.06, "centre's_neighbours": [{"atoms": "Ga2–As5", "group": "AsH₂, which leaves", "length_ang": 2.438, "bond_order": 0.95, "charge": -0.1}, {"atoms": "Ga2–O1", "group": "OH", "length_ang": 1.872, "bond_order": 0.63, "charge": -0.89, "hydrogen_bonds_accepted": 1, "angle_from_the_leaving_atom": 119}, {"atoms": "Ga2–O3", "group": "OH", "length_ang": 1.873, "bond_order": 0.64, "charge": -0.89, "hydrogen_bonds_accepted": 1, "angle_from_the_leaving_atom": 119}, {"atoms": "Ga2–O4", "group": "OH₂", "length_ang": 1.996, "bond_order": 0.41, "charge": -0.71, "hydrogen_bonds_accepted": 0, "angle_from_the_leaving_atom": 112}], "other_changing_bonds": [{"atoms": "As5–Br7", "length_ang": 3.985, "bond_order": 0}]}, {"point": "intermediate 1", "what": "an intermediate with the bond whole, and no new group other than water on the metal, after the oxidant has split", "molecules": "AsGaH₆O₃Br⁺ + Br⁻ + 3 H₂O", "free_energy_at_25_C_kJ_per_mol": {"ωB97M-V": -142.7, "PBE0-D3(BJ)": -154.5, "r²SCAN-D4": -148.3, "LC-ωPBE-D3(BJ)": -162.1, "ωB97M-V in C-PCM": -122.3}, "energy_without_thermal_terms_by_ωB97M-V_kJ_per_mol": -222.5, "centre": "Ga2", "centre's_charge": 1.25, "centre's_neighbours": [{"atoms": "Ga2–As5", "group": "AsH₂(Br), which leaves", "length_ang": 2.567, "bond_order": 0.57, "charge": 0.52}, {"atoms": "Ga2–O1", "group": "OH", "length_ang": 1.828, "bond_order": 0.7, "charge": -0.87, "hydrogen_bonds_accepted": 1, "angle_from_the_leaving_atom": 107}, {"atoms": "Ga2–O3", "group": "OH₂", "length_ang": 1.916, "bond_order": 0.48, "charge": -0.72, "hydrogen_bonds_accepted": 0, "angle_from_the_leaving_atom": 98}, {"atoms": "Ga2–O4", "group": "OH", "length_ang": 1.808, "bond_order": 0.78, "charge": -0.92, "hydrogen_bonds_accepted": 0, "angle_from_the_leaving_atom": 111}]}, {"point": "held point 2", "what": "No lower saddle was found for this part, in which As5–Br6 forms. In its place this is the structure relaxed with As5–Br6 held apart, from which DFT falls to the bonded side when it's let go.", "force_left_on_that_bond_eV_per_ang": 0.07, "free_energy_at_25_C_kJ_per_mol": {"ωB97M-V": -140.0, "PBE0-D3(BJ)": -151.8, "r²SCAN-D4": -146.3, "LC-ωPBE-D3(BJ)": -158.6, "ωB97M-V in C-PCM": -127.4}, "energy_without_thermal_terms_by_ωB97M-V_kJ_per_mol": -222.2, "centre": "Ga2", "centre's_charge": 1.23, "centre's_neighbours": [{"atoms": "Ga2–As5", "group": "AsH₂(Br), which leaves", "length_ang": 2.548, "bond_order": 0.61, "charge": 0.53}, {"atoms": "Ga2–O1", "group": "OH", "length_ang": 1.826, "bond_order": 0.7, "charge": -0.88, "hydrogen_bonds_accepted": 1, "angle_from_the_leaving_atom": 109}, {"atoms": "Ga2–O3", "group": "OH", "length_ang": 1.815, "bond_order": 0.76, "charge": -0.91, "hydrogen_bonds_accepted": 0, "angle_from_the_leaving_atom": 111}, {"atoms": "Ga2–O4", "group": "OH₂", "length_ang": 1.926, "bond_order": 0.48, "charge": -0.73, "hydrogen_bonds_accepted": 0, "angle_from_the_leaving_atom": 99}], "other_changing_bonds": [{"atoms": "As5–Br6", "length_ang": 3.988, "bond_order": 0}], "other_imaginary_modes_counted_as_real_per_cm": ["38i"]}, {"point": "intermediate 2", "what": "an intermediate with the bond whole, and no new group other than water on the metal, after the oxidant has split", "molecules": "AsGaH₆O₃Br₂ + 3 H₂O", "free_energy_at_25_C_kJ_per_mol": {"ωB97M-V": -156.7, "PBE0-D3(BJ)": -175.4, "r²SCAN-D4": -172.4, "LC-ωPBE-D3(BJ)": -174.3, "ωB97M-V in C-PCM": -152.5}, "energy_without_thermal_terms_by_ωB97M-V_kJ_per_mol": -238.5, "centre": "Ga2", "centre's_charge": 1.23, "centre's_neighbours": [{"atoms": "Ga2–As5", "group": "AsH₂(Br)(Br), which leaves", "length_ang": 2.54, "bond_order": 0.6, "charge": 0.49}, {"atoms": "Ga2–O1", "group": "OH", "length_ang": 1.828, "bond_order": 0.7, "charge": -0.86, "hydrogen_bonds_accepted": 1, "angle_from_the_leaving_atom": 111}, {"atoms": "Ga2–O3", "group": "OH", "length_ang": 1.819, "bond_order": 0.75, "charge": -0.91, "hydrogen_bonds_accepted": 0, "angle_from_the_leaving_atom": 110}, {"atoms": "Ga2–O4", "group": "OH₂", "length_ang": 1.916, "bond_order": 0.49, "charge": -0.72, "hydrogen_bonds_accepted": 0, "angle_from_the_leaving_atom": 102}]}, {"point": "saddle 1", "what": "Between the two ends of its descents, Ga2–Br6 forms, Ga2–As5 breaks and As5–Br6 breaks.", "unstable_mode_per_cm": "51i", "that_mode_mostly_changes": ["Ga2–Br6"], "free_energy_at_25_C_kJ_per_mol": {"ωB97M-V": -150.2, "PBE0-D3(BJ)": -152.3, "r²SCAN-D4": -157.9, "LC-ωPBE-D3(BJ)": -156.1, "ωB97M-V in C-PCM": -150.4}, "energy_without_thermal_terms_by_ωB97M-V_kJ_per_mol": -235.7, "centre": "Ga2", "centre's_charge": 1.12, "centre's_neighbours": [{"atoms": "Ga2–As5", "group": "AsH₂(Br)(Br), which leaves", "length_ang": 2.697, "bond_order": 0.44, "charge": 0.46}, {"atoms": "Ga2–O1", "group": "OH", "length_ang": 1.872, "bond_order": 0.62, "charge": -0.89, "hydrogen_bonds_accepted": 1, "angle_from_the_leaving_atom": 98}, {"atoms": "Ga2–O3", "group": "OH₂", "length_ang": 2.061, "bond_order": 0.37, "charge": -0.69, "hydrogen_bonds_accepted": 0, "angle_from_the_leaving_atom": 86}, {"atoms": "Ga2–O4", "group": "OH", "length_ang": 1.85, "bond_order": 0.68, "charge": -0.93, "hydrogen_bonds_accepted": 0, "angle_from_the_leaving_atom": 153}, {"atoms": "Ga2–Br6", "group": "Br(As)", "length_ang": 2.933, "bond_order": 0.33, "charge": -0.57, "hydrogen_bonds_accepted": 1, "angle_from_the_leaving_atom": 65}, {"atoms": "Ga2–O9", "group": "OH₂", "length_ang": 2.082, "bond_order": 0.34, "charge": -0.7, "hydrogen_bonds_accepted": 0, "angle_from_the_leaving_atom": 82}], "other_changing_bonds": [{"atoms": "As5–Br6", "length_ang": 3.026, "bond_order": 0.19}]}, {"point": "the products' complex", "molecules": "AsGaH₄O₂Br₂ + 4 H₂O", "free_energy_at_25_C_kJ_per_mol": {"ωB97M-V": -239.2, "PBE0-D3(BJ)": -241.0, "r²SCAN-D4": -240.2, "LC-ωPBE-D3(BJ)": -249.3, "ωB97M-V in C-PCM": -241.2}, "energy_without_thermal_terms_by_ωB97M-V_kJ_per_mol": -323.6, "centre": "Ga2", "centre's_charge": 0.92, "centre's_neighbours": [{"atoms": "Ga2–As5", "group": "AsH₂(O), which leaves", "length_ang": 3.287, "bond_order": 0.04, "charge": 0.59}, {"atoms": "Ga2–O4", "group": "OH₂", "length_ang": 1.927, "bond_order": 0.48, "charge": -0.72, "hydrogen_bonds_accepted": 0}, {"atoms": "Ga2–Br6", "group": "Br", "length_ang": 2.356, "bond_order": 0.9, "charge": -0.35, "hydrogen_bonds_accepted": 0}, {"atoms": "Ga2–Br7", "group": "Br", "length_ang": 2.355, "bond_order": 0.9, "charge": -0.35, "hydrogen_bonds_accepted": 0}, {"atoms": "Ga2–O9", "group": "O(As)", "length_ang": 1.845, "bond_order": 0.62, "charge": -0.88, "hydrogen_bonds_accepted": 2}]}], "barrier": {"at_25_C_kJ_per_mol": {"ωB97M-V": 12.9, "PBE0-D3(BJ)": 23.1, "r²SCAN-D4": 14.5, "LC-ωPBE-D3(BJ)": 18.2, "ωB97M-V in C-PCM": 10.6}, "range_over_the_methods_kJ_per_mol": 12.5, "that_range_as_percent_of_ωB97M-V's_barrier": 97, "by_ωB97M-V_it_runs": "from the separate reactants to held point 1", "its_parts_by_ωB97M-V_kJ_per_mol": {"energy_in_a_vacuum": -155.1, "the_continuum": 95.9, "zero_point_energy": 8.9, "thermal_enthalpy": -5.7, "minus_T_times_entropy": 68.9}, "the_same_rise_by_the_structures'_B3LYP-D4_kJ_per_mol": 2.4}, "rates": [{"celsius": 25, "barrier_by_ωB97M-V_kJ_per_mol": 12.9, "log10_of_the_rate_per_second_with_1_mol_per_L_of_etchant": {"ωB97M-V": 10.5, "PBE0-D3(BJ)": 8.8, "r²SCAN-D4": 10.3, "LC-ωPBE-D3(BJ)": 9.6, "ωB97M-V in C-PCM": 10.9}}, {"celsius": 80, "barrier_by_ωB97M-V_kJ_per_mol": 25.8, "log10_of_the_rate_per_second_with_1_mol_per_L_of_etchant": {"ωB97M-V": 9.0, "PBE0-D3(BJ)": 9.4, "r²SCAN-D4": 10.5, "LC-ωPBE-D3(BJ)": 9.4, "ωB97M-V in C-PCM": 10.4}}], "another_path": {"mechanism": "oxidation in several steps", "points": ["the reactants' complex", "held point 1", "intermediate 1", {"point": "held point 3", "what": "No lower saddle was found for this part, in which As5–O8 forms. In its place this is the structure relaxed with As5–O8 held apart, from which DFT falls to the bonded side when it's let go.", "force_left_on_that_bond_eV_per_ang": 0.03, "free_energy_at_25_C_kJ_per_mol": {"ωB97M-V": -143.6, "PBE0-D3(BJ)": -143.6, "r²SCAN-D4": -145.4, "LC-ωPBE-D3(BJ)": -156.2, "ωB97M-V in C-PCM": -132.1}, "energy_without_thermal_terms_by_ωB97M-V_kJ_per_mol": -224.3, "note": "By ωB97M-V, with the thermal terms, it lies under a neighbouring minimum, and so is no barrier from that side.", "centre": "Ga2", "centre's_charge": 1.2, "centre's_neighbours": [{"atoms": "Ga2–As5", "group": "AsH₂(Br), which leaves", "length_ang": 2.576, "bond_order": 0.55, "charge": 0.53}, {"atoms": "Ga2–O1", "group": "OH", "length_ang": 1.839, "bond_order": 0.7, "charge": -0.88, "hydrogen_bonds_accepted": 1, "angle_from_the_leaving_atom": 114}, {"atoms": "Ga2–O3", "group": "OH", "length_ang": 1.841, "bond_order": 0.68, "charge": -0.88, "hydrogen_bonds_accepted": 1, "angle_from_the_leaving_atom": 112}, {"atoms": "Ga2–O4", "group": "OH₂", "length_ang": 2.085, "bond_order": 0.35, "charge": -0.69, "hydrogen_bonds_accepted": 0, "angle_from_the_leaving_atom": 89}, {"atoms": "Ga2–O10", "group": "OH₂", "length_ang": 2.096, "bond_order": 0.34, "charge": -0.69, "hydrogen_bonds_accepted": 0, "angle_from_the_leaving_atom": 86}], "other_changing_bonds": [{"atoms": "As5–O8", "length_ang": 3.449, "bond_order": 0}], "other_imaginary_modes_counted_as_real_per_cm": ["60i"]}, {"point": "intermediate 3", "what": "an intermediate with the bond whole, and no new group other than water on the metal, after the oxidant has split", "molecules": "AsGaH₈O₄Br⁺ + Br⁻ + 2 H₂O", "free_energy_at_25_C_kJ_per_mol": {"ωB97M-V": -149.1, "PBE0-D3(BJ)": -160.8, "r²SCAN-D4": -159.5, "LC-ωPBE-D3(BJ)": -165.3, "ωB97M-V in C-PCM": -137.9}, "energy_without_thermal_terms_by_ωB97M-V_kJ_per_mol": -233.2, "centre": "Ga2", "centre's_charge": 1.26, "centre's_neighbours": [{"atoms": "Ga2–As5", "group": "AsH₂(Br)(O), which leaves", "length_ang": 2.536, "bond_order": 0.6, "charge": 0.57}, {"atoms": "Ga2–O1", "group": "OH", "length_ang": 1.816, "bond_order": 0.76, "charge": -0.91, "hydrogen_bonds_accepted": 0, "angle_from_the_leaving_atom": 112}, {"atoms": "Ga2–O3", "group": "OH₂", "length_ang": 1.918, "bond_order": 0.49, "charge": -0.72, "hydrogen_bonds_accepted": 0, "angle_from_the_leaving_atom": 102}, {"atoms": "Ga2–O4", "group": "OH", "length_ang": 1.833, "bond_order": 0.69, "charge": -0.89, "hydrogen_bonds_accepted": 1, "angle_from_the_leaving_atom": 104}]}, {"point": "saddle 2", "what": "Between the two ends of its descents, Ga2–As5 breaks.", "unstable_mode_per_cm": "70i", "that_mode_mostly_changes": ["Ga2–As5"], "free_energy_at_25_C_kJ_per_mol": {"ωB97M-V": -139.0, "PBE0-D3(BJ)": -140.3, "r²SCAN-D4": -145.3, "LC-ωPBE-D3(BJ)": -141.1, "ωB97M-V in C-PCM": -131.1}, "energy_without_thermal_terms_by_ωB97M-V_kJ_per_mol": -226.1, "centre": "Ga2", "centre's_charge": 1.33, "centre's_neighbours": [{"atoms": "Ga2–As5", "group": "AsH₂(Br)(O), which leaves", "length_ang": 3.03, "bond_order": 0.27, "charge": 0.49}, {"atoms": "Ga2–O1", "group": "OH", "length_ang": 1.824, "bond_order": 0.75, "charge": -0.91, "hydrogen_bonds_accepted": 0, "angle_from_the_leaving_atom": 134}, {"atoms": "Ga2–O3", "group": "OH", "length_ang": 1.834, "bond_order": 0.69, "charge": -0.88, "hydrogen_bonds_accepted": 1, "angle_from_the_leaving_atom": 93}, {"atoms": "Ga2–O4", "group": "OH₂", "length_ang": 2.005, "bond_order": 0.4, "charge": -0.67, "hydrogen_bonds_accepted": 0, "angle_from_the_leaving_atom": 77}, {"atoms": "Ga2–O9", "group": "OH₂", "length_ang": 1.986, "bond_order": 0.42, "charge": -0.69, "hydrogen_bonds_accepted": 0, "angle_from_the_leaving_atom": 78}], "other_imaginary_modes_counted_as_real_per_cm": ["12i"]}, "the products' complex"], "barrier_at_25_C_kJ_per_mol": {"ωB97M-V": 12.9, "PBE0-D3(BJ)": 20.6, "r²SCAN-D4": 14.2, "LC-ωPBE-D3(BJ)": 24.2, "ωB97M-V in C-PCM": 6.8}}, "net_reaction": {"about": "That bond's reaction with the neutral reagent, between separate molecules in the continuum with no explicit water, each at 1 mol/L but for water, which is pure. The path's own products may differ from these, as by taking up water. Against eight measured equilibria, ωB97M-V's net reactions are 28 kJ/mol (109%) too favourable for the four in which HF replaces a borate's OH, and 6 (47%) off on average for the rest.", "smiles": "BrBr + [OH][Ga]([OH])(<-[OH2])[AsH2] >> [AsH2]Br + [OH][Ga]([OH])(<-[OH2])[Br]", "free_energy_at_25_C_kJ_per_mol": {"ωB97M-V": -220.2, "PBE0-D3(BJ)": -214.9, "r²SCAN-D4": -218.6, "LC-ωPBE-D3(BJ)": -220.4, "CCSD(T)": -214.7, "ωB97M-V in C-PCM": -210.1}, "energy_without_thermal_terms_by_ωB97M-V_kJ_per_mol": -222.1}, "other_saddles_or_held_points": {"about": "These are the structures' own B3LYP-D4 energies, with no thermal terms, above the reactants' complex. None is on the paths above.", "list": [{"between": ["an intermediate with the bond whole, and a new group other than water on the metal, after the oxidant has split", "an intermediate with the bond whole, and a new group other than water on the metal, after the oxidant has split"], "is_a_saddle": true, "energy_kJ_per_mol": -178.9, "changing_bonds_ang": ["Ga–Br 3.56"]}, {"between": ["the products' complex", "an intermediate with the bond whole, and a new group other than water on the metal, after the oxidant has split"], "is_a_saddle": true, "energy_kJ_per_mol": -176.1, "changing_bonds_ang": ["Ga–As 2.58", "Ga–Br 3.06"]}, {"between": ["the products' complex", "an intermediate with the bond whole, and a new group other than water on the metal, after the oxidant has split"], "is_a_saddle": true, "energy_kJ_per_mol": -168.9, "changing_bonds_ang": ["Ga–As 2.92"]}, {"between": ["intermediate 3", "an intermediate with the bond whole, and a new group other than water on the metal, after the oxidant has split"], "is_a_saddle": true, "energy_kJ_per_mol": -139.3, "changing_bonds_ang": ["Ga–Br 3.67", "O–H 1.52", "As–Br 2.89", "O–H 1.03", "O–H 1.16", "O–H 1.26"]}, {"between": ["the products' complex", "intermediate 1"], "is_a_saddle": true, "energy_kJ_per_mol": -137.2, "changing_bonds_ang": ["Ga–As 2.57", "Ga–Br 2.99"]}, {"between": ["intermediate 1", "an intermediate with the bond whole, and a new group other than water on the metal, after the oxidant has split"], "is_a_saddle": false, "energy_kJ_per_mol": -133.9, "changing_bonds_ang": ["Ga–Br 4.02"]}]}, "starts_in_the_search": 6923, "doubts": ["Some of these results are doubtful; see the notes after them."], "series": ["Ga(OH)₂(H₂O) bound to an element of group V, in which what changes is the group that leaves", "M(OH)₂(H₂O)–AsH₂, in which what changes is the element M", "Ga(OH)₂(H₂O)–AsH₂ with each etchant"], "structures_ang": {"the separate cluster": ["O 1.204 1.830 0.206", "Ga 0.105 0.478 -0.433", "O -0.895 -0.061 1.330", "O -1.271 1.436 -1.225", "As 0.986 -1.588 -1.354", "H 2.050 1.479 0.519", "H -0.441 -0.756 1.840", "H -1.039 0.674 1.952", "H -1.886 0.853 -1.692", "H 1.527 -2.030 0.004", "H -0.340 -2.316 -1.146"], "the reactants' complex": ["O -1.768 0.062 0.635", "Ga -0.192 -0.609 1.375", "O 0.590 0.916 2.119", "O 0.869 -0.815 -0.355", "As -0.173 -2.717 2.575", "Br -1.570 -3.827 -3.563", "Br -0.423 -2.420 -2.045", "O 0.978 1.353 -1.635", "O -1.737 1.466 -1.650", "O 1.520 2.869 0.551", "H -2.443 -0.628 0.563", "H 1.260 0.683 2.779", "H 1.757 -1.190 -0.223", "H 0.977 0.076 -0.901", "H 1.349 -2.816 2.494", "H -0.368 -3.519 1.291", "H 0.001 1.467 -1.769", "H 1.205 2.003 -0.920", "H -1.788 0.920 -0.815", "H -2.139 0.915 -2.339", "H 1.162 2.175 1.173", "H 0.937 3.635 0.659"], "held point 1": ["O -1.196 0.103 1.073", "Ga -0.855 -1.088 -0.331", "O 0.315 -2.391 0.335", "O 0.505 -0.042 -1.350", "As -2.709 -1.790 -1.748", "Br -2.211 4.516 -1.580", "Br -2.574 2.193 -1.769", "O 2.308 0.881 0.207", "O 0.305 2.291 1.407", "O 2.387 -1.403 1.709", "H -2.130 0.360 1.096", "H -0.159 -3.123 0.756", "H 0.896 -0.521 -2.099", "H 1.281 0.324 -0.775", "H -3.298 -0.373 -1.868", "H -1.887 -1.646 -3.026", "H 1.707 1.477 0.722", "H 2.447 0.095 0.794", "H 0.379 2.450 2.360", "H -0.291 1.495 1.317", "H 3.153 -1.973 1.543", "H 1.626 -1.834 1.226"], "intermediate 1": ["O -2.170 -1.001 -0.941", "Ga -0.376 -0.661 -1.032", "O -0.239 1.240 -0.843", "O 0.603 -1.350 -2.387", "As 0.630 -1.305 1.240", "Br 3.821 -0.615 -1.950", "Br 1.527 -3.496 1.248", "O -1.033 1.770 1.558", "O 2.155 2.104 -1.288", "O -3.001 -0.087 1.492", "H -2.377 -1.931 -1.125", "H -2.756 -0.499 0.624", "H 2.710 1.315 -1.518", "H 1.562 -1.159 -2.274", "H 1.815 -0.541 1.762", "H -0.260 -1.401 2.446", "H -1.755 1.090 1.640", "H -0.356 1.504 2.200", "H 2.201 2.682 -2.067", "H -0.513 1.529 0.097", "H 0.697 1.604 -1.028", "H -2.887 -0.792 2.147"], "held point 2": ["O 0.208 1.891 -0.004", "Ga 0.114 0.467 -1.144", "O -0.695 0.869 -2.718", "O -0.704 -1.077 -0.333", "As 2.459 -0.458 -1.517", "Br 2.419 0.840 2.253", "Br 2.668 -1.259 -3.737", "O 0.797 -1.939 1.605", "O -2.266 2.192 1.094", "O -3.002 -0.365 0.597", "H 0.846 1.699 0.721", "H -0.854 0.078 -3.256", "H -1.625 -0.861 0.057", "H -0.137 -1.462 0.420", "H 3.629 0.480 -1.470", "H 2.937 -1.660 -0.757", "H 1.438 -2.598 1.294", "H 1.340 -1.147 1.843", "H -1.337 2.138 0.744", "H -2.172 2.417 2.032", "H -2.808 0.575 0.861", "H -3.256 -0.820 1.415"], "intermediate 2": ["O -1.900 -0.741 -1.257", "Ga -0.094 -0.838 -0.993", "O 0.875 -1.739 -2.241", "O 0.429 1.001 -0.876", "As 0.460 -1.685 1.337", "Br 3.116 -2.058 0.307", "Br -1.729 -1.500 2.516", "O -3.246 1.104 0.181", "O -0.933 2.287 0.884", "O 2.993 1.202 -0.434", "H -2.322 -1.613 -1.285", "H 1.734 -2.001 -1.863", "H 1.422 1.139 -0.728", "H -0.080 1.552 -0.177", "H 0.652 -3.118 1.717", "H 1.196 -0.879 2.359", "H -2.803 0.378 -0.334", "H -3.665 0.660 0.933", "H -1.844 1.933 0.693", "H -0.981 3.240 0.712", "H 3.503 1.407 -1.234", "H 3.218 0.270 -0.220"], "saddle 1": ["O -2.106 -0.067 -0.172", "Ga -0.326 0.484 -0.344", "O 0.104 -0.926 -1.783", "O -0.247 1.904 -1.527", "As 0.784 -1.245 1.403", "Br 2.559 0.813 0.073", "Br -0.682 -2.890 2.488", "O -2.705 0.588 2.330", "O -0.470 1.654 1.373", "O 2.373 -0.428 -3.021", "H -2.265 -0.930 -0.580", "H 0.945 -0.770 -2.316", "H 2.767 0.062 -2.270", "H 0.616 2.340 -1.486", "H 1.825 -2.240 0.952", "H 1.436 -0.759 2.672", "H -2.517 -0.132 2.951", "H -2.649 0.178 1.422", "H -1.288 1.388 1.887", "H -0.563 2.596 1.155", "H 0.132 -1.850 -1.481", "H 2.276 0.231 -3.727"], "the products' complex": ["O 1.329 2.429 1.066", "Ga 0.240 0.036 -1.595", "O -2.596 1.387 0.435", "O -0.329 1.679 -0.764", "As 0.852 -2.973 -0.422", "Br -1.439 -0.480 -3.165", "Br 2.332 0.521 -2.564", "O -1.888 -1.066 1.298", "O 0.350 -1.207 -0.236", "O 1.694 -0.120 1.863", "H -2.462 0.458 0.768", "H -1.243 1.610 -0.314", "H 0.326 2.027 -0.061", "H -3.337 1.336 -0.189", "H 0.039 -3.268 -1.686", "H 2.124 -2.724 -1.240", "H 1.574 1.528 1.413", "H 1.226 -0.557 1.105", "H -1.074 -1.165 0.739", "H 2.145 2.797 0.694", "H -2.466 -1.797 1.035", "H 2.604 -0.451 1.822"], "held point 3": ["O 0.832 1.706 0.562", "Ga -0.323 0.471 -0.159", "O -1.933 0.607 -1.044", "O -1.231 0.296 1.710", "As 0.460 -1.973 0.065", "Br 3.371 1.965 -1.641", "Br 2.333 -2.089 1.515", "O -2.057 -1.864 -2.291", "O 0.758 1.220 3.196", "O 0.611 0.437 -2.035", "H 1.617 1.868 -0.001", "H 0.993 1.542 2.286", "H -0.595 0.547 2.443", "H -1.594 -0.579 1.925", "H -0.422 -2.991 0.730", "H 1.010 -2.735 -1.108", "H -1.228 -1.894 -2.792", "H -2.055 -0.968 -1.875", "H 0.548 2.016 3.708", "H -2.672 0.668 -0.420", "H 1.500 0.896 -2.045", "H 0.076 0.856 -2.731"], "intermediate 3": ["O -3.052 -1.572 0.263", "Ga -1.302 -1.139 0.041", "O -0.580 -0.124 1.500", "O -0.078 -2.475 -0.234", "As -0.934 0.424 -1.922", "Br -3.029 1.696 -2.103", "Br 2.974 1.456 -0.127", "O 1.869 -0.784 2.049", "O -0.057 2.347 0.910", "O 1.194 -0.677 -1.914", "H -3.601 -0.797 0.460", "H -0.462 0.867 1.301", "H 0.348 -0.439 1.776", "H -0.455 -3.224 -0.720", "H -0.044 1.624 -1.915", "H -0.946 -0.071 -3.333", "H 2.334 -0.139 1.464", "H 2.149 -0.555 2.949", "H 0.867 2.223 0.588", "H 0.021 2.922 1.688", "H 1.782 -0.099 -1.370", "H 1.001 -1.465 -1.351"], "saddle 2": ["O -0.456 -0.032 -2.783", "Ga 0.319 0.386 -1.185", "O 1.764 1.421 -0.731", "O -1.060 1.744 -0.658", "As -0.253 -0.333 1.702", "Br -0.663 3.954 1.602", "Br -2.024 -2.167 1.799", "O 1.365 1.391 1.967", "O 1.120 -1.427 -1.062", "O -0.642 -3.325 -1.076", "H -1.056 0.666 -3.085", "H 2.597 1.011 -1.012", "H -0.895 2.396 0.090", "H -1.959 1.393 -0.532", "H 0.639 -1.087 2.663", "H -1.006 0.480 2.730", "H 0.815 2.208 2.042", "H 1.706 1.439 1.035", "H 1.677 -1.572 -0.278", "H 0.445 -2.190 -1.092", "H -1.237 -3.239 -1.839", "H -1.197 -3.116 -0.298"]}, "notes_on_the_results": {"doubts": ["The highest point of the climb is held point 1, and no saddle, so the barrier is only a rough one."]}, "run_times": ["search by a learned potential (OrbMol-v2) plus a model of solvation, 6 runs (11 to 22 atoms): 94 to 2,174 s each on 16 vCPUs (AMD EPYC, Intel Xeon).", "convergence of saddles, with the descents to their ends, by B3LYP-D4 in C-PCM water, in PySCF, 17 runs (22 atoms): 252 to 1,483 s each on 8 vCPUs (AMD EPYC, Intel Xeon).", "relaxation of the lowest candidates by B3LYP-D4 in C-PCM water, in PySCF, 13 runs (22 atoms): 137 to 1,238 s each on 8 vCPUs (AMD EPYC, Intel Xeon).", "vibrations by B3LYP-D4 in C-PCM water, in PySCF, 13 runs (22 atoms): 897 to 2,046 s each on 16 vCPUs (AMD EPYC, Intel Xeon).", "def2-TZVPD single points in PySCF, in four functionals in SMD water, and in ωB97M-V also in C-PCM and a vacuum, 21 runs (22 atoms): 386 to 989 s each on 8 vCPUs (AMD EPYC, Intel Xeon).", "relaxation of the lowest candidates by B3LYP-D4 in C-PCM water, in PySCF, 5 runs (2 to 11 atoms): 15 to 268 s each on 4 vCPUs (AMD EPYC).", "vibrations by B3LYP-D4 in C-PCM water, in PySCF, 5 runs (2 to 11 atoms): 10 to 272 s each on 4 vCPUs (AMD EPYC).", "search by a learned potential (OrbMol-v2) plus a model of solvation, 3 runs (2 to 9 atoms): 14 to 193 s each on 4 vCPUs (AMD EPYC).", "def2-TZVPD single points in PySCF, in four functionals in SMD water, and in ωB97M-V also in C-PCM and a vacuum, 5 runs (2 to 11 atoms): 29 to 281 s each on 4 vCPUs (AMD EPYC)."]}